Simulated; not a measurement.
{"formula": "BaNiIrGe2", "space_group": "I-4m2", "property": "electric field gradients and quadrupole couplings", "method": {"name": "r²SCAN", "program": "our DFT code", "known_error": "These runs use's own PAW data, which differ from the ground state's."}, "notes": ["The gradients are for atoms at rest. Vzz is the tensor's principal value of largest size. A coupling is the size of eQVzz/h, for the isotope's tabulated quadrupole moment Q (Stone, IAEA, INDC(NDS)-0833, 2021).", "Spin–orbit coupling is left out, which can move the gradients at and beside Ir. In our tests it moved some heavy elements' by next to nothing, and Bi's in Bi₂Se₃ by over half."], "caution": "Some of these results are doubtful; see the notes after them.", "values": {"sites": {"Ba": {"Vzz_1e21_V_per_m2": -9.88, "asymmetry": 0.0, "isotope": "137Ba", "quadrupole_coupling_size_MHz": 56.4, "highest_NQR_line_MHz": 28.2}, "Ni": {"Vzz_1e21_V_per_m2": -0.72, "asymmetry": 0.0, "isotope": "61Ni", "quadrupole_coupling_size_MHz": 2.84, "highest_NQR_line_MHz": 1.42}, "Ir": {"Vzz_1e21_V_per_m2": 3.66, "asymmetry": 0.0, "Vzz_axis": "along c", "isotope": "191Ir", "quadrupole_coupling_size_MHz": 72.2, "highest_NQR_line_MHz": 36.1}, "Ge": {"Vzz_1e21_V_per_m2": 3.77, "asymmetry": 0.58, "isotope": "73Ge", "quadrupole_coupling_size_MHz": 17.9, "highest_NQR_line_MHz": 2.9}}}, "structure": {"cell": {"a": 3.988, "c": 13.187}, "sites": [["Ba", "2a", 0, 0, 0], ["Ni", "2c", 0, 0.5, 0.25], ["Ir", "2d", 0, 0.5, 0.75], ["Ge", "4e", 0, 0, 0.3519]], "relaxed_in": "r²SCAN", "starting_structure": "a calculated one from the Alexandria database"}, "ground_state": {"method": "r²SCAN", "program": "our DFT code", "energy_above_hull_meV_per_atom": 39, "magnetic_order": "none"}, "notes_on_the_results": {"notes": ["By Löwdin's projections in our DFT code, Ir's d orbitals hold 8.07 electrons, and dxy + dx²−y² − (dxz + dyz)/2 − dz² is −0.13, with z along the axis of Vzz. These counts move charge from anions to cations, so they compare only between sites with like neighbours, and to about 0.03 electron. A positive imbalance makes Vzz more positive, but uneven p orbitals, which aren't counted, often outweigh it.", "The gradient at Ir is less sure than the known error says.", "The gradient at Ni is less sure than the known error says. In our repeats of gradients over 0.3 × 10²¹ V/m² that passed our other checks, our DFT code's and VASP's sizes differed by over a quarter at 17 of 48 sites of Ni, against 4% of the sites of most other elements.", "At Ba, Ni and Ge, a coarser mesh of k-points may change the gradient by up to a quarter, or by 0.04 × 10²¹ V/m² where it is small."]}, "run_times": {"this_property": ["Our DFT code, r²SCAN single point with electric field gradients (5 atoms, 3,969 k-points): 86 s on 4 vCPUs (Intel Xeon).", "Our DFT code, r²SCAN single point with electric field gradients on a coarser k-mesh as a check (5 atoms, 1,728 k-points): 21 s on 4 vCPUs (Intel Xeon).", "Our DFT code, r²SCAN single point (5 atoms, 972 k-points): 25 s on 4 vCPUs (AMD EPYC).", "Together these used 8.8 vCPU-minutes."]}}